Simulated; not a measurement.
{"formula": "Si2ON2", "space_group": "Cmc2_1", "property": "a dopant's or impurity's charge states, levels and formation energy", "of": {"defect": "F on N's site"}, "series": ["Guests on N's site in Si2ON2 (Cmc2_1)", "F on N's site in different crystals"], "results": {"r²SCAN": {"method": {"name": "r²SCAN supercell at one k-point, searched from several starting structures in PBEsol, corrected for its size, and set against HSE06's band edges, with the energies of the states that are stable or nearly so from a larger supercell of 160 atoms", "program": "VASP 6.6.1 for the supercells and the alignment of the band edges, and our DFT code for the host's permittivities, gap in HSE06 and competing phases, with our own scripts for the search, the relaxations and the size correction", "known_error": "As it's run here, against 16 measured levels of s and p elements on a site (12 in Si or Ge), this method was 0.09 eV off on average, or 7% of the gap (34% at worst), where guessing mid-gap is 31% off. That passed our mark. It gave no value for 2 more. The tests of the method as it's run here weren't blind: the calculation, and our rules for which values count, were refined after results on those cases had been seen, though nothing was fitted to them. Formation energies were checked only for 8 interstitial 3d metals in Si, and were 0.43 eV (16%) from measured ones on average, and mostly too low.", "formation_energies": "They are VASP's, all lowered by 0.16 eV, which is our DFT code's difference from it on single points at a charge of 0, each with its own elements. That is because VASP's PAW files here are lighter."}, "values": {"host_band_gap_in_HSE06_eV": 6.62, "stable_charges": [2, 0, -2], "further_charges_may_be_stable": true, "transition_levels": [{"charges": "+2/0", "above_valence_band_eV": 2.5, "below_conduction_band_eV": 4.12}, {"charges": "0/-2", "above_valence_band_eV": 4.79, "below_conduction_band_eV": 1.82}], "formation_energy_with_fermi_level_at_valence_band_top_eV": {"+2": -1.55, "+1": 1.28, "0": 3.44, "-1": 8.27, "-2": 13.03, "-3": 20.33}, "formation_energy_with_fermi_level_in_mid_gap_eV": 3.44, "growth_for_these_energies": {"favours_the_defect": "most", "chemical_potentials_from_elements_at_0_K_eV": {"F": -4.26, "N": -2.29}, "in_equilibrium_with": ["elemental Si", "solid SiOF₂ from our own calculations"]}, "capture_of_a_carrier": {"charge_before": 2, "captures": "electron", "zero_phonon_line_eV": 3.78, "relaxation_energy_eV": 2.55, "mean_phonon_energy_meV": 37, "huang_rhys_factor": 69.2, "classical_barrier_to_nonradiative_capture_eV": 0.15, "emission_peak_if_radiative_eV": 1.23, "emission_width_at_300_K_eV": 0.92}}, "bader_charges": {"method": "Bader's partition of r²SCAN's density in our DFT code, on VASP's structures and spins, in units of e. They are usually much smaller than formal charges.", "by_the_cell's_charge": {"+2": {"guest": -0.92, "atom_that_it_replaces": -2.41, "nearest_neighbours": [{"element": "Si", "count": 2, "mean_charge": 3.28, "in_the_perfect_crystal": 3.26}]}, "0": {"guest": -0.92, "atom_that_it_replaces": -2.41, "nearest_neighbours": [{"element": "Si", "count": 1, "mean_charge": 3.28, "in_the_perfect_crystal": 3.26}]}, "−2": {"guest": -0.88, "atom_that_it_replaces": -2.41, "nearest_neighbours": [{"element": "Si", "count": 2, "mean_charge": 2.61, "in_the_perfect_crystal": 3.26}, {"element": "O", "count": 1, "mean_charge": -1.69, "in_the_perfect_crystal": -1.7}]}}}, "second_code": {"method": "Our DFT code repeated the stable states in r²SCAN as single points on VASP's structures and spins, with its own PAW files and its own energies of the elements. It then searched each for a lower electronic state, with the spin free and the atoms held. The structures, the band edges, any change in a larger supercell and any hydrogen-like estimate are taken from the first calculation, so those aren't checked.", "levels_above_valence_band": {"(+2/0)": {"VASP_eV": 2.5, "dft_eV": 2.53, "difference_as_percent_of_the_gap": 0.4}, "(0/−2)": {"VASP_eV": 4.79, "dft_eV": 4.82, "difference_as_percent_of_the_gap": 0.4}}, "formation_energy_from_the_elements_in_mid_gap": {"dft_eV": 1.47, "difference_as_percent": -10.0}, "search_by_charge": {"+2": "It found no state more than 0.05 eV lower.", "0": "It found no state more than 0.05 eV lower.", "−2": "It found no state more than 0.05 eV lower."}}, "g0w0": {"method": "Our DFT code ran G₀W₀ from r²SCAN, without spin–orbit coupling, on the host's own cell, with a k-mesh of 3×3×3, and on the defect's closed shells, with the supercell's 80 sites and one k-point. A closed shell's quasiparticle gives the level with the atoms held, and our own code corrects that for the cell's size, taking its charge as a point. VASP's energy of the relaxation that follows is added where an electron leaves, and subtracted where one arrives. A level that takes several electrons at once is the mean of its steps. These levels weren't converged in the cell's size or checked against measurements, and a d or f level can depend strongly on the functional from which G₀W₀ starts.", "host's_gap_eV": 7.62, "levels": {"(+2/0)": {"r²SCAN's_level_as_percent_of_HSE06's_gap": 38, "G₀W₀'s_level_above_its_valence_band_eV": 2.92, "as_percent_of_its_gap": 38, "steps": [{"from_charge": 2, "to_charge": 1, "G₀W₀'s_level_with_the_atoms_held_eV": 6.13, "r²SCAN's_relaxation_energy_eV": 2.56, "change_in_a_larger_supercell_eV": 0.02}, {"from_charge": 0, "to_charge": 1, "G₀W₀'s_level_with_the_atoms_held_eV": 0.42, "r²SCAN's_relaxation_energy_eV": 1.78, "change_in_a_larger_supercell_eV": 0.04}]}, "(0/−2)": {"r²SCAN's_level_as_percent_of_HSE06's_gap": 72, "G₀W₀'s_level_above_its_valence_band_eV": 5.39, "as_percent_of_its_gap": 71, "steps": [{"from_charge": 0, "to_charge": -1, "G₀W₀'s_level_with_the_atoms_held_eV": 7.66, "r²SCAN's_relaxation_energy_eV": 2.1, "change_in_a_larger_supercell_eV": 0.03}, {"from_charge": -2, "to_charge": -1, "G₀W₀'s_level_with_the_atoms_held_eV": 3.92, "r²SCAN's_relaxation_energy_eV": 1.32, "change_in_a_larger_supercell_eV": -0.05}]}}}}, "HSE06": {"method": {"name": "HSE06 supercell at one k-point, with the atoms relaxed from where r²SCAN left them after a search in PBEsol, and corrected for its size, with r²SCAN's changes of energy in a larger supercell of 160 atoms", "program": "Our DFT code, after the semilocal runs in VASP 6.6.1, with our own scripts for the search, the relaxations and the size correction", "known_error": "As it's run here, against 18 measured levels of s and p elements on a site (13 in Si or Ge), this method was 0.08 eV off on average, or 9% of the gap (36% at worst), and mostly too high, where guessing mid-gap is 32% off. That passed our mark. The tests of the method as it's run here weren't blind: the calculation, and our rules for which values count, were refined after results on those cases had been seen, though nothing was fitted to them."}, "values": {"host_band_gap_eV": 6.6, "stable_charges": [2, 0, -2], "transition_levels": [{"charges": "+2/0", "above_valence_band_eV": 2.48, "below_conduction_band_eV": 4.11}, {"charges": "0/-2", "above_valence_band_eV": 4.75, "below_conduction_band_eV": 1.85}]}}, "DD-RSH-CAM": {"method": {"name": "DD-RSH-CAM supercell at one k-point, with the atoms relaxed from where r²SCAN left them after a search in PBEsol, and corrected for its size, with r²SCAN's changes of energy in a larger supercell of 160 atoms", "program": "Our DFT code, after the semilocal runs in VASP 6.6.1, with our own scripts for the search, the relaxations and the size correction", "known_error": "As it's run here, against 16 measured levels of s and p elements on a site (13 in Si or Ge), this method was 0.10 eV off on average, or 10% of the gap (42% at worst), and mostly too high, where guessing mid-gap is 31% off. That passed our mark. It gave no value for 2 more. The tests of the method as it's run here weren't blind: the calculation, and our rules for which values count, were refined after results on those cases had been seen, though nothing was fitted to them."}, "values": {"host_band_gap_eV": 8.13, "stable_charges": [2, 0, -2], "transition_levels": [{"charges": "+2/0", "above_valence_band_eV": 3.58, "below_conduction_band_eV": 4.55}, {"charges": "0/-2", "above_valence_band_eV": 5.92, "below_conduction_band_eV": 2.21}]}}}, "formation_energy_from_the_elements_in_mid_gap": {"about": "The guest comes from its element at 0 K, and any atom that it replaces returns to its own, so no compound limits their chemical potentials. The Fermi level is in the middle of HSE06's gap, and each method has its own lowest charge there. The elements have r²SCAN's structures and magnetic orders in each method, but for weak moments and moves worth under 0.05 eV, and any change that r²SCAN found in a larger supercell is added in each. Unless it's noted otherwise, the r²SCAN and rev-vdW-DF2 values are VASP's, shifted by our DFT code's difference from it on single points in r²SCAN. The HSE06 value comes from the same code and supercells as its levels, with no dispersion forces. The rev-vdW-DF2 value comes from single points in VASP on r²SCAN's structures and spins, at each charge within 0.5 eV of the lowest in r²SCAN. HSE06's and rev-vdW-DF2's formation energies haven't been checked against measurements.", "r²SCAN": {"program": "VASP, shifted towards our DFT code", "charge": 0, "energy_eV": 1.47}, "HSE06": {"program": "our DFT code", "charge": 0, "energy_eV": 1.48, "by_charge_with_fermi_level_at_valence_band_top_eV": {"+2": -3.48, "0": 1.48, "−2": 10.97}}, "rev-vdW-DF2": {"program": "VASP, shifted towards our DFT code", "charge": 0, "energy_eV": 1.08}, "agreement": {"on_the_sign": "they agree", "spread_eV": 0.4, "spread_as_percent_of_the_mean_size": 30}}, "explaining_quantities": {"about": "These are for the first supercell, and the charges that came out stable, except those whose energy is only an estimate. Each functional relaxes from the last one's structure, and stops once it's predicted to gain under 8 meV more (16 in r²SCAN, after its first step), so distances may be a few hundredths of an Å off its own minimum, or still the last one's. One k-point can split bonds that should be equal, by as much as 6% for a soft centre in a narrow gap, and so a splitting of that size doesn't show a real distortion. A guest's move off its site may be false too. Orbitals are Kohn–Sham ones at the supercell's one k-point, which misses the band edges, and count from that functional's own valence-band top with no correction for the cell's charge, so they aren't transition levels. The nearest atoms needn't all be bonded.", "host_band_edges_on_r²SCAN's_structure_with_the_mean_potentials_aligned": {"r²SCAN": {"valence_band_top_eV": 0.0, "conduction_band_bottom_eV": 5.63}, "HSE06": {"valence_band_top_eV": -0.72, "conduction_band_bottom_eV": 5.9}}, "host_static_permittivity_in_r²SCAN_principal_values": [5.4, 6.1, 6.5], "r²SCAN": {"moments_and_shares": "within VASP's atomic spheres", "nearest_atoms_of_the_replaced_atom_Å": {"Si": [1.72, 1.72, 1.73]}, "by_charge": {"+2": {"nearest_atoms_Å": {"Si": [1.77, 1.8], "O": [2.55]}, "guest_off_its_site_Å": 0.26, "largest_move_of_a_host_atom_Å": 0.92, "the_cell's_moment_μB": 0, "highest_filled_orbital": {"eV": -0.17, "percent_on_the_guest": 0}, "lowest_empty_orbital": {"eV": 5.15, "percent_on_the_guest": 1}}, "0": {"nearest_atoms_Å": {"Si": [1.62, 2.25], "O": [2.34]}, "guest_off_its_site_Å": 1.26, "largest_move_of_a_host_atom_Å": 0.78, "the_cell's_moment_μB": 0, "highest_filled_orbital": {"eV": 0.38, "percent_on_the_guest": 9}, "lowest_empty_orbital": {"eV": 5.53, "percent_on_the_guest": 3}}, "-2": {"nearest_atoms_Å": {"Si": [1.93, 2.16], "O": [2.3], "N": [2.4]}, "guest_off_its_site_Å": 1.93, "largest_move_of_a_host_atom_Å": 0.52, "the_cell's_moment_μB": 0, "highest_filled_orbital": {"eV": 2.61, "percent_on_the_guest": 3}, "lowest_empty_orbital": {"eV": 6.01, "percent_on_the_guest": 5}}}}, "HSE06": {"moments_and_shares": "Hirshfeld's and Voronoi's, in our DFT code", "nearest_atoms_of_the_replaced_atom_Å": {"Si": [1.72, 1.72, 1.73]}, "by_charge": {"+2": {"nearest_atoms_Å": {"Si": [1.76, 1.8], "O": [2.55]}, "guest_off_its_site_Å": 0.27, "largest_move_of_a_host_atom_Å": 0.92, "the_cell's_moment_μB": 0, "highest_filled_orbital": {"eV": -0.19, "percent_on_the_guest": 0}, "lowest_empty_orbital": {"eV": 6.17, "percent_on_the_guest": 2}}, "0": {"nearest_atoms_Å": {"Si": [1.61, 2.24], "O": [2.33]}, "guest_off_its_site_Å": 1.26, "largest_move_of_a_host_atom_Å": 0.79, "the_cell's_moment_μB": 0, "highest_filled_orbital": {"eV": 0.44, "percent_on_the_guest": 7}, "lowest_empty_orbital": {"eV": 6.43, "percent_on_the_guest": 5}}, "-2": {"nearest_atoms_Å": {"Si": [1.92, 2.15], "O": [2.31], "N": [2.4]}, "guest_off_its_site_Å": 1.92, "largest_move_of_a_host_atom_Å": 0.52, "the_cell's_moment_μB": 0, "highest_filled_orbital": {"eV": 2.71, "percent_on_the_guest": 3}, "lowest_empty_orbital": {"eV": 6.86, "percent_on_the_guest": 4}}}}, "DD-RSH-CAM": {"moments_and_shares": "Hirshfeld's and Voronoi's, in our DFT code", "nearest_atoms_of_the_replaced_atom_Å": {"Si": [1.72, 1.72, 1.73]}, "by_charge": {"+2": {"nearest_atoms_Å": {"Si": [1.74, 1.77], "O": [2.54]}, "guest_off_its_site_Å": 0.3, "largest_move_of_a_host_atom_Å": 0.95, "the_cell's_moment_μB": 0, "highest_filled_orbital": {"eV": -0.21, "percent_on_the_guest": 0}, "lowest_empty_orbital": {"eV": 7.85, "percent_on_the_guest": 3}}, "0": {"nearest_atoms_Å": {"Si": [1.58, 2.23], "O": [2.3]}, "guest_off_its_site_Å": 1.25, "largest_move_of_a_host_atom_Å": 0.8, "the_cell's_moment_μB": 0, "highest_filled_orbital": {"eV": 0.66, "percent_on_the_guest": 7}, "lowest_empty_orbital": {"eV": 8.18, "percent_on_the_guest": 5}}, "-2": {"nearest_atoms_Å": {"Si": [1.87, 2.11], "O": [2.26]}, "guest_off_its_site_Å": 1.93, "largest_move_of_a_host_atom_Å": 0.45, "the_cell's_moment_μB": 0, "highest_filled_orbital": {"eV": 3.12, "percent_on_the_guest": 3}, "lowest_empty_orbital": {"eV": 8.62, "percent_on_the_guest": 4}}}}}, "structure": {"host": {"relaxed_in": "r²SCAN", "relaxed_by": "our DFT code", "cell": {"a": 8.885, "b": 5.501, "c": 4.856}, "sites": [["Si", "8b", 0.1768, 0.1507, 0], ["O", "4a", 0, 0.2111, 0.0515], ["N", "8b", 0.2182, 0.1241, 0.6551]], "starting_structure": "a measured one from the Crystallography Open Database"}, "defect_in_r²SCAN": {"supercell_vectors_Å": [[8.885, -5.501, 0.0], [-8.885, -5.501, 0.0], [0.0, -5.501, -9.712]], "the_16_nearest_atoms_from_the_guest_by_charge_Å": {"+2": [["Si", -0.46, 0.03, 1.71], ["Si", 0.95, 1.23, -0.91], ["O", 2.39, 0.66, -0.58], ["O", -2.01, 0.32, 1.65], ["N", 0.49, 2.62, -0.08], ["N", 0.49, 1.25, 2.34], ["N", -0.05, -1.48, 2.33], ["N", 0.41, 1.27, -2.5], ["Si", -0.58, -2.51, -1.32], ["N", -0.02, -1.51, -2.55], ["N", 0.49, -2.97, -0.09], ["O", -2.04, -2.21, -0.76], ["Si", 0.84, -2.76, 1.58], ["Si", -0.47, -0.01, -3.26], ["Si", 0.87, 2.79, 1.6], ["O", -2.03, 0.23, -3.0]], "0": [["Si", 0.42, -1.43, -0.63], ["Si", 0.91, 0.85, 1.87], ["O", -1.09, -2.0, -0.53], ["O", -0.73, 1.05, 2.12], ["N", 1.08, -0.91, -2.11], ["Si", 1.97, 1.78, -0.18], ["N", 1.59, -2.23, 0.31], ["N", -2.73, 0.38, 0.27], ["Si", -2.53, -1.17, -0.51], ["O", -0.9, 0.86, -2.59], ["Si", 0.69, 0.65, -2.77], ["N", 1.24, -0.71, 2.7], ["Si", -2.29, 0.61, 1.94], ["N", 1.5, 1.9, -1.91], ["Si", 2.03, -2.04, 1.98], ["N", -2.92, -0.9, -2.15]], "-2": [["Si", 0.95, -0.1, -1.68], ["Si", 0.92, -1.82, 0.73], ["O", -0.58, 0.25, -2.21], ["N", 1.44, -1.64, -1.0], ["N", 1.94, 1.18, -1.04], ["Si", 2.32, 1.02, 0.7], ["O", -0.61, -2.48, 0.68], ["N", -2.47, -0.39, 1.21], ["Si", 1.22, -0.24, 2.5], ["Si", -2.09, -1.89, 0.45], ["O", -0.38, 0.13, 2.91], ["Si", -2.12, -0.17, -2.03], ["N", -2.42, -1.68, -1.24], ["N", -3.01, 1.06, -1.21], ["Si", -1.95, -0.21, 2.84], ["Si", -3.35, 0.88, 0.46]]}}}, "notes": {"on all the methods": ["Charges from +2 to −4 were calculated, in a supercell of 80 atoms whose images lie 10.4 Å apart. There, at one mean-value k-point, away from Γ, VASP relaxed 110 defect structures with PBEsol, and then, with r²SCAN, the best at each charge that the defect held. A relaxation stops, often at its first step in the second functional, once it is predicted to gain under 4 meV more in the first or 8 meV in the second (16 after its first step), and that gain is counted. One that runs out of steps may have up to 50 meV left. The size correction (after Kumagai and Oba) uses a static permittivity of 5.4 to 6.5 by axis. Of the structures in PBEsol, 60 began from random distortions, at charges of +2, +1, 0, −1 and −2. Where PBEsol left other forms near the best there, the lowest few were relaxed in r²SCAN too. Last, ten in PBEsol began from the best structure of a nearby charge, which led to a lower state at a charge of 0. That stage, with its finds carried to nearby charges, lowered the first supercell's own state by 0.49 eV at 0.", "Only the nearest neighbours are listed, so longer bonds may be left out.", "Every value leaves out spin–orbit coupling, which in r²SCAN hardly changes the host's gap.", "The host was relaxed with its symmetry kept. On a coarser k-mesh that both codes took, VASP's gap with the supercell's PAW files differs from our DFT code's in HSE06 by +0.005 eV (+0.1%), and in DD-RSH-CAM by +0.015 eV (+0.2%).", "DD-RSH-CAM's share of exact exchange comes from the electronic permittivity in r²SCAN, and wasn't made self-consistent. Fitted to the screening in the random-phase approximation on r²SCAN's bands, its inverse range is 1.41 Å⁻¹.", "The search can still miss a lower structure. In 91 settled defects of a random sample, twelve further random starting structures at each charge that they held lowered the least energy at some Fermi level by over 0.1 eV in 11, in r²SCAN's first supercell. The median of those falls was 0.4 eV (17% of the gap), and the largest 1.9 eV. Counting unstable charges too, 27 of 424 states fell by over 0.1 eV. This record's values include no such further random structures.", "At a charge of 0, the search's last stage replaced its earlier state, for a gain of under 0.5 eV. That earlier state could still be the lower in a larger supercell or a hybrid.", "To scale any error here, 0.1 eV is 1.5% of this crystal's gap in HSE06. The tests and other runs of ours that the methods' notes cite mostly used earlier builds of the programs."], "on r²SCAN": ["Aligned by the mean electrostatic potential, HSE06's valence-band top lies 0.72 eV below r²SCAN's, and its conduction-band bottom 0.27 eV above r²SCAN's, whose gap is 5.63 eV with the supercell's settings. Unless it is said below, a deep level stays put while those edges move, so its depth changes by that edge's shift.", "With r²SCAN, VASP also relaxed the states that are stable or nearly so in a larger supercell, of 160 atoms whose images lie 13.2 Å apart, and corrected them likewise. That changed their energies by −0.07 eV at +2, −0.05 eV at +1, −0.01 eV at 0, +0.02 eV at −1 and −0.03 eV at −2. The results include those changes, while the structures and the relaxation that follows a capture are the first cell's. Any other charge takes the change of the nearest one that was repeated. Counting from the valence-band top, the first cell alone gave (+2/0) at 2.47 eV; (0/−1) at 4.80 eV; (−1/−2) at 4.80 eV.", "The level (+2/0) takes more than one electron at once (negative U), and there the charge +1 lies 0.33 eV higher. The level (0/−2) takes more than one electron at once, but there the charge −1 lies 0.04 eV higher, so near that a negative U isn't shown.", "At a charge of +2, it has 2 Si at 1.77 to 1.80 Å, where N had 3 Si at 1.72 Å (of which 1 Si is now 2.90 Å away), and lies 0.3 Å off the site, and one Si atom has moved 0.9 Å away from the defect's site. At a charge of 0, it has 1 Si at 1.62 Å, where N had 3 Si at 1.72 Å (of which 2 Si are now 2.25 to 2.66 Å away), and lies 1.3 Å off the site, and one O atom has moved 0.8 Å away from the defect's site. At a charge of −2, it has 2 Si at 1.93 to 2.16 Å and 1 O at 2.30 Å, where N had 3 Si at 1.72 Å (of which 2 Si are now 2.63 to 2.79 Å away), and lies 1.9 Å off the site.", "At a charge of +2 the defect can capture an electron from the conduction-band bottom, which frees 3.78 eV. The atoms then move, by 5.2 amu^½ Å in mass-weighted distance, and give 2.55 eV to phonons, so the emission peaks at 1.23 eV. Of that relaxation, 0.24 eV is the correction for the cell's size, mostly for the ions' polarisation beyond it. The motion and its forces are only those within the cell. By the forces that set off that motion, the phonons' mean energy is 37 meV, and so the Huang–Rhys factor is 69. That makes the band 0.72 eV wide at half its height in the cold, and 0.92 eV at 300 K. The two states' parabolas cross 0.15 eV up, which is the classical barrier to capture without light. Any error in HSE06's gap passes into these energies. This capture is at the level (+2/+1), 2.83 eV above the valence-band top and 3.78 eV below the conduction-band bottom. That isn't among the levels above, since the state at a charge of +1 misses being stable by 0.33 eV where it comes nearest. In that state, with one unpaired electron and 55% of the atoms' spin on one Si, it has 2 Si at 1.78 Å, where N had 3 Si at 1.72 Å (of which 1 Si is now 2.94 Å away), and one Si atom has moved 1.0 Å away from the defect's site. Stiff modes rule the phonons' mean energy, so the Huang–Rhys factor is a lower bound. The electron is taken from its band's edge, though by this method it first traps itself in this crystal, by perhaps 0.17 eV, which would lower the zero-phonon line by as much. In our tests of an earlier version of this method in GaN, emission peaks were 0.15 to 0.9 eV too low, or 4 to 26% of its gap.", "With the Fermi level at the valence-band top, the formation energy is 27.80 eV at a charge of −4. By these runs that charge is never stable, and in a larger cell the defect may not keep it.", "F₂, N₂ and O₂ are taken as no richer than at 1000 K and 1 bar, and all else is at 0 K. With the Fermi level less than 0.78 eV above the valence-band top, or less than 0.10 eV below the conduction-band bottom, its energy is below zero, so it would form until it had pushed the Fermi level back.", "The size correction reaches 2.8 eV in the first supercell, so the energy at a charge of −3 is less sure. HSE06 often makes so wide a gap too narrow, by a few tenths of an eV or, in the widest, by over 2 eV, so levels may lie further from one edge or both than is given, and one just inside the true gap may be missed. The edges' error also passes into the formation energies of charged states, and of those with a shallow or localised carrier.", "The chemical potentials rest on energies at 0 K in r²SCAN, by our DFT code, of the elements, the host and any competing phases, each relaxed within its symmetry and searched for lower magnetic states in small cells. Those phases were picked from lists of known and predicted crystals by earlier calculations and learned potentials' estimates, so one may have been missed. Unmeasured cells that seem to be only the host with a little of the guest weren't counted.", "The formation energy depends only on the difference between the two chemical potentials, and other pairs may give the same.", "The potentials depend on a compound of which our lists have no measured structure. If it isn't really so stable, the defect would usually cost less.", "Between the charges +2 and 0 this F's Bader charge changes by only 0.01 e, so the carriers that make that difference probably lie mostly on the host's atoms.", "Between the charges 0 and −2 this F's Bader charge changes by only 0.04 e, so the carriers that make that difference probably lie mostly on the host's atoms."], "on HSE06": ["Our DFT code then relaxed the perfect cell and seven of the defect's structures in HSE06, on the same lattice. The perfect cell's atoms hardly moved. The valence-band top and the gap of 6.60 eV are HSE06's by our DFT code for the crystal's own cell, whose atoms were relaxed likewise, but on a k-mesh and with its symmetry kept. That narrowed the gap by 0.02 eV.", "At each structure's end our DFT code searched for a lower electronic state, with the net spin free. The atoms were held in that search, so it can miss a state that is lower only once they have moved. For the states that count it found none more than 0.03 eV lower.", "With r²SCAN, VASP also relaxed the states that are stable or nearly so in a larger supercell, of 160 atoms whose images lie 13.2 Å apart, and corrected them likewise. That changed their energies by −0.07 eV at +2, −0.05 eV at +1, −0.01 eV at 0, +0.02 eV at −1 and −0.03 eV at −2. HSE06 wasn't run in that cell, and its energies at those charges are given the same changes. Any other charge takes the change of the nearest one that was repeated.", "As the Fermi level rises through the gap, the defect's charge goes from +2 to 0, then −2. (+2/0) lies 2.48 eV above the valence-band top and 4.11 eV below the conduction-band bottom. It takes more than one electron at once (negative U), and there the charge +1 lies 0.46 eV higher. (0/−2) lies 4.75 eV above the valence-band top and 1.85 eV below the conduction-band bottom. It takes more than one electron at once (negative U), and there the charge −1 lies 0.15 eV higher.", "Counting from the valence-band top, the study from r²SCAN's energies, in HSE06's gap of 6.62 eV on r²SCAN's structure, has (+2/0) at 2.50 eV; (0/−2) at 4.79 eV.", "At a charge of +2, it has 2 Si at 1.76 to 1.80 Å, where N had 3 Si at 1.72 Å (of which 1 Si is now 2.91 Å away), and lies 0.3 Å off the site, and one Si atom has moved 0.9 Å away from the defect's site. At a charge of 0, it has 1 Si at 1.61 Å, where N had 3 Si at 1.72 Å (of which 2 Si are now 2.24 to 2.65 Å away), and lies 1.3 Å off the site, and one O atom has moved 0.8 Å away from the defect's site. At a charge of −2, it has 2 Si at 1.92 to 2.15 Å and 1 O at 2.31 Å, where N had 3 Si at 1.72 Å (of which 2 Si are now 2.61 to 2.78 Å away), and lies 1.9 Å off the site.", "The defect's own relaxation in HSE06 gained 0.01 eV at +2, 0.01 eV at +1, 0.01 eV at 0, 0.01 eV at −1, 0.01 eV at −2, 0.01 eV at −3 and 0.01 eV at −4.", "The following capture's numbers are only for information, and aren't settled, since one of its two states isn't counted as stable. At a charge of +2 the defect can capture an electron from the conduction-band bottom, which frees 3.65 eV. The atoms then move, by 5.2 amu^½ Å in mass-weighted distance, and give 2.59 eV to phonons, so the emission peaks at 1.06 eV. Of that relaxation, 0.24 eV is the correction for the cell's size, mostly for the ions' polarisation beyond it. The motion and its forces are only those within the cell. By the forces that set off that motion, the phonons' mean energy is 38 meV, and so the Huang–Rhys factor is 68. That makes the band 0.74 eV wide at half its height in the cold, and 0.93 eV at 300 K. The two states' parabolas cross 0.11 eV up, which is the classical barrier to capture without light. Any error in HSE06's gap passes into these energies. This capture is at the level (+2/+1), 2.94 eV above the valence-band top and 3.65 eV below the conduction-band bottom. That isn't among the levels above, since the state at a charge of +1 misses being stable by 0.46 eV where it comes nearest. In that state, with one unpaired electron and 56% of the atoms' spin on one Si, it has 2 Si at 1.77 Å, where N had 3 Si at 1.72 Å (of which 1 Si is now 2.97 Å away), and one Si atom has moved 1.0 Å away from the defect's site.", "HSE06 often makes so wide a gap too narrow, by a few tenths of an eV or, in the widest, by over 2 eV, so levels may lie further from one edge or both than is given, and one just inside the true gap may be missed."], "on DD-RSH-CAM": ["Our DFT code then relaxed the perfect cell and seven of the defect's structures in DD-RSH-CAM, on the same lattice. The perfect cell's atoms moved by up to 0.09 Å, which gained 0.27 eV, and the defect's structures were given the same moves beforehand. The valence-band top and the gap of 8.13 eV are DD-RSH-CAM's by our DFT code for the crystal's own cell, whose atoms were relaxed likewise, but on a k-mesh and with its symmetry kept. That narrowed the gap by 0.09 eV. DD-RSH-CAM's share of exact exchange falls from 100% at short range to 31% at long range, which is the inverse of the crystal's electronic permittivity, and is half way between at 0.3 Å.", "At each structure's end our DFT code searched for a lower electronic state, with the net spin free. The atoms were held in that search, so it can miss a state that is lower only once they have moved. For the states that count it found none more than 0.03 eV lower.", "With r²SCAN, VASP also relaxed the states that are stable or nearly so in a larger supercell, of 160 atoms whose images lie 13.2 Å apart, and corrected them likewise. That changed their energies by −0.07 eV at +2, −0.05 eV at +1, −0.01 eV at 0, +0.02 eV at −1 and −0.03 eV at −2. DD-RSH-CAM wasn't run in that cell, and its energies at those charges are given the same changes. Any other charge takes the change of the nearest one that was repeated.", "As the Fermi level rises through the gap, the defect's charge goes from +2 to 0, then −2. (+2/0) lies 3.58 eV above the valence-band top and 4.55 eV below the conduction-band bottom. It takes more than one electron at once (negative U), and there the charge +1 lies 0.39 eV higher. (0/−2) lies 5.92 eV above the valence-band top and 2.21 eV below the conduction-band bottom. It takes more than one electron at once (negative U), and there the charge −1 lies 0.17 eV higher.", "Counting from the valence-band top, the study from r²SCAN's energies, in HSE06's gap of 6.6 eV, has (+2/0) at 2.50 eV; (0/−2) at 4.79 eV. That puts (+2/0) 4.12 eV and (0/−2) 1.82 eV below HSE06's conduction-band bottom.", "At a charge of +2, it has 2 Si at 1.74 to 1.77 Å, where N had 3 Si at 1.72 Å (of which 1 Si is now 2.97 Å away), and lies 0.3 Å off the site, and one Si atom has moved 0.9 Å away from the defect's site. At a charge of 0, it has 1 Si at 1.58 Å, where N had 3 Si at 1.72 Å (of which 2 Si are now 2.23 to 2.65 Å away), and lies 1.3 Å off the site, and one O atom has moved 0.8 Å away from the defect's site. At a charge of −2, it has 2 Si at 1.87 to 2.11 Å and 1 O at 2.26 Å, where N had 3 Si at 1.72 Å (of which 2 Si are now 2.60 to 2.78 Å away), and lies 1.9 Å off the site.", "The defect's own relaxation in DD-RSH-CAM gained 0.05 eV at +2, 0.07 eV at +1, 0.04 eV at 0, 0.07 eV at −1, 0.10 eV at −2, 0.07 eV at −3 and 0.13 eV at −4.", "The following capture's numbers are only for information, and aren't settled, since one of its two states isn't counted as stable. At a charge of +2 the defect can capture an electron from the conduction-band bottom, which frees 4.15 eV. The atoms then move, by 4.8 amu^½ Å in mass-weighted distance, and give 2.73 eV to phonons, so the emission peaks at 1.43 eV. Of that relaxation, 0.25 eV is the correction for the cell's size, mostly for the ions' polarisation beyond it. The motion and its forces are only those within the cell. By the forces that set off that motion, the phonons' mean energy is 42 meV, and so the Huang–Rhys factor is 65. That makes the band 0.80 eV wide at half its height in the cold, and 0.97 eV at 300 K. The two states' parabolas cross 0.19 eV up, which is the classical barrier to capture without light. Any error in DD-RSH-CAM's gap passes into these energies. This capture is at the level (+2/+1), 3.98 eV above the valence-band top and 4.15 eV below the conduction-band bottom. That isn't among the levels above, since the state at a charge of +1 misses being stable by 0.39 eV where it comes nearest. In that state, with one unpaired electron and 57% of the atoms' spin on one Si, it has 2 Si at 1.75 Å, where N had 3 Si at 1.72 Å (of which 1 Si is now 3.00 Å away), and lies 0.3 Å off the site, and one Si atom has moved 1.0 Å away from the defect's site.", "In our tests on oxides of Zn, Cd or main-group metals, DD-RSH-CAM's gap was usually wider than the measured one, in nine of them by 0.7 eV on average. So this gap may be too wide, and levels may lie nearer one edge or both than is given."]}, "run_times": ["HSE06 single point, with a search for lower states, in our DFT code (80 atoms): 199 s on 8 vCPUs (AMD EPYC).", "HSE06 relaxation, with a search for lower states, in our DFT code, 2 runs (80 atoms): 94 to 471 s each on 8 vCPUs (AMD EPYC, Intel Xeon).", "HSE06 band edges of the host in our DFT code (10 atoms): 11 s on 16 vCPUs (AMD EPYC).", "HSE06 relaxation of the host's own cell in our DFT code (10 atoms): 100 s on 8 vCPUs (Intel Xeon).", "HSE06 band edges of the host in our DFT code (10 atoms): 27 s on 8 vCPUs (Intel Xeon).", "HSE06 relaxation, with a search for lower states, in our DFT code, 6 runs (80 atoms): 12 to 21 s each on one H200.", "DD-RSH-CAM single point, with a search for lower states, in our DFT code (80 atoms): 254 s on 8 vCPUs (AMD EPYC).", "DD-RSH-CAM relaxation, with a search for lower states, in our DFT code, 2 runs (80 atoms): 207 to 348 s each on 8 vCPUs (AMD EPYC).", "DD-RSH-CAM band edges of the host in our DFT code (10 atoms): 16 s on 16 vCPUs (AMD EPYC).", "DD-RSH-CAM relaxation of the host's own cell in our DFT code (10 atoms): 52 s on 8 vCPUs (AMD EPYC).", "DD-RSH-CAM band edges of the host in our DFT code (10 atoms): 79 s on 8 vCPUs (Intel Xeon).", "DD-RSH-CAM relaxation, with a search for lower states, in our DFT code, 6 runs (80 atoms): 20 to 40 s each on one H200.", "HSE06 single point, with a search for lower states, in our DFT code (80 atoms): 12 s on one H200.", "DD-RSH-CAM single point, with a search for lower states, in our DFT code (80 atoms): 19 s on one H200.", "HSE06 single point of a reference in our DFT code, 2 runs (2 atoms): 5 to 6 s each on 8 vCPUs (AMD EPYC).", "r²SCAN single point, with a search for lower states, in our DFT code, 4 runs (80 atoms): 34 to 78 s each on 8 vCPUs (AMD EPYC, Intel Xeon).", "r²SCAN single point of a reference in our DFT code, 2 runs (2 atoms): 4 to 5 s each on 8 vCPUs (AMD EPYC).", "G₀W₀ of the host in our DFT code (10 atoms): 15 s on 16 vCPUs (AMD EPYC).", "G₀W₀ of a doped supercell in our DFT code, 3 runs (80 atoms): 64 to 289 s each on 16 vCPUs (AMD EPYC, Intel Xeon)."]}